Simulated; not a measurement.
{"formula": "MgMnIn2Br6", "space_group": "P-1", "property": "relaxed structure and formation energy", "method": {"name": "r²SCAN+U+rVV10 (U = 1.7 eV on Mn)", "program": "dft", "known_error": "On oxides and halides with a U in our tests, it missed measured formation enthalpies by 0.03 eV per atom and volumes by 2% on average. Its competing phases and elements may have used any of our builds. Put on one zero, their energies agreed within 0.13 meV per atom in nine of ten, but about one magnetic run in fifty ended in another state."}, "notes": ["A learned potential took the relaxation's first steps, and DFT finished it. No distortion of lower symmetry was looked for, except any that an order of spins or orbitals brings, so the crystal may be unstable against one.", "The hull is built from a list of measured and predicted phases of these elements, in the same method. Most of those were relaxed by a learned potential and then loosely by DFT, which in a few left the potential's cell as it was.", "The energies of the metals with a U, and of O₂, F₂ and Cl₂, each have a shift that is fitted to measured formation enthalpies.", "A label such as Br1 counts that element's sites, in the structure's order.", "Our list of phases has no other structure of this formula, so none was compared.", "Its gap is called direct or indirect in the zone of the magnetic cell, which is twice as large as the crystal's primitive cell and folds its bands.", "In our tests on five chlorides and bromides, the gap in r²SCAN with a U was up to 1.5 eV too narrow.", "r²SCAN+U+rVV10 can choose the wrong magnetic order, or give one to a crystal that really has none."], "structure": {"cell": {"a": 7.294, "b": 7.296, "c": 7.446, "alpha": 118.71, "beta": 119.43, "gamma": 90.41}, "sites": [["Mg", "1a", 0, 0, 0], ["Mn", "1e", 0.5, 0.5, 0], ["In", "2i", 0.2373, 0.7645, 0.5017], ["Br", "2i", 0.2257, 0.2255, 0.4982], ["Br", "2i", 0.2113, 0.3226, 0.0354], ["Br", "2i", 0.3057, 0.8073, 1.0005]], "relaxed_in": "r²SCAN+U+rVV10 (U = 1.7 eV on Mn)", "before_relaxation": {"source": "a calculated one from the Alexandria database", "space_group": "P-1", "cell": {"a": 7.417, "b": 7.432, "c": 7.519, "alpha": 118.77, "beta": 119.4, "gamma": 90.81}, "sites": [["Mg", "1a", 0, 0, 0], ["Mn", "1e", 0.5, 0.5, 0], ["In", "2i", 0.2367, 0.7695, 0.5049], ["Br", "2i", 0.219, 0.2186, 0.4992], ["Br", "2i", 0.2264, 0.327, 0.05], ["Br", "2i", 0.3015, 0.8003, 0.9995]]}}, "values": {"formation_energy_eV_per_atom": -1.139, "energy_above_hull_meV_per_atom": 49, "band_gap_eV": 3.09, "gap_is_direct": false, "least_direct_gap_eV": 3.16, "density_g_per_cm3": 4.56, "volume_Å3_per_atom": 28.69, "magnetic_order": "antiferromagnetic", "kind_of_order_is_decided_in_this_method": true, "net_moment_μB_per_formula_unit": 0.0, "dimensions_of_bonding": 3, "is_polar": false, "nearest_neighbours_Å": {"Mg–Br": 2.63, "Mn–Br": 2.65, "In–Br": 3.33}, "neighbours": {"Mg": "6 Br (2 at 2.63, 2 at 2.64 and 2 at 2.70 Å) [MgBr₆ octahedron]", "Mn": "6 Br (2 at 2.65, 2 at 2.66 and 2 at 2.72 Å) [MnBr₆ octahedron]", "In": "8 Br (6 at 3.33 to 3.43 and 2 at 3.92 Å) [4 more Br at 4.12 to 4.20 Å]", "Br1": "1 Mg at 2.70 Å, 1 Mn at 2.72 Å and 4 In (2 at 3.38 and 2 at 3.92 Å)", "Br2": "1 Mg at 2.63 Å, 1 Mn at 2.65 Å and 2 In at 3.33 and 3.43 Å", "Br3": "1 Mg at 2.64 Å, 1 Mn at 2.66 Å and 2 In at 3.35 Å"}, "lowest_mixture_of_other_formulas": [{"formula": "MnInBr3", "space_group": "Pnma", "share_of_atoms": 0.5, "formation_energy_eV_per_atom": -1.054, "structure_is_from": "the Materials Project"}, {"formula": "MgBr2", "space_group": "P-3m1", "share_of_atoms": 0.3, "formation_energy_eV_per_atom": -1.71, "structure_is_from": "the Materials Project"}, {"formula": "InBr", "space_group": "Cmcm", "share_of_atoms": 0.2, "formation_energy_eV_per_atom": -0.741, "structure_is_from": "the Materials Project"}], "energy_above_that_mixture_meV_per_atom": 49}, "notes_on_the_results": {"notes": ["Through its 6 Br, Mg shares edges with 8 In, and corners with 6 Mn. Through its 6 Br, Mn shares edges with 8 In, and corners with 6 Mg. Through its 8 Br, In shares edges with 4 Mg, 4 Mn and 6 In, and corners with 4 In.", "The formation energy is relative to hcp Mg, Mn's fitted energy, fcc In and solid Br₂.", "Occupations of the d shells' natural orbitals, out of 1 for each spin, with U = 1.7 eV on Mn: Mn, majority 1.00 × 3, 0.99 × 2 and minority 0.10, 0.09, 0.03 × 3."]}, "run_times": {"relaxation_and_ground_state": ["The learned potential PET-OMat, first guess at the structure, which DFT may not use (10 atoms): 11 s on 4 vCPUs (AMD EPYC).", "r²SCAN+U+rVV10 single point, 7 runs (10 atoms, spin-polarised): from 12 s (3×3×3 k-mesh, light settings) to 17 s (24 k-points, light settings) on 4 vCPUs (Intel Xeon), summing to 1.7 min.", "r²SCAN+U+rVV10 single point, 7 runs (20 atoms, 12 k-points, spin-polarised, light settings): 4 to 8 s each on 16 vCPUs, summing to 44 s.", "r²SCAN+U+rVV10 relaxation, 4 runs (spin-polarised): from 18 s (10 atoms, 3×3×3 k-mesh, 7 steps) to 32 s (20 atoms, 90 k-points, 2 steps) on 16 vCPUs (Intel Xeon), summing to 89 s.", "r²SCAN+U+rVV10 single point with band energies, 3 runs (20 atoms, 90 k-points, spin-polarised): from 41 s (bands at 30 k-points) to 55 s (bands at 36 k-points) on 16 vCPUs (Intel Xeon), summing to 2.4 min.", "Together these used 82 vCPU-minutes."]}}